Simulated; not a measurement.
{"formula": "CsEuCl3", "space_group": "Pm-3m", "property": "infrared spectrum", "method": {"name": "r²SCAN+rVV10, from the harmonic vibrations at Γ and the Born charges, with those charges from Berry phases, and with the electronic permittivity in HSE06", "program": "dft", "known_error": "In our tests of r²SCAN on 200 measured infrared and Raman lines of 41 crystals, half of the frequencies were within 1.6% and nine in ten within 7%, soft ones worst, but no intensity was compared with a measurement; none of those tests was on a magnet."}, "notes": ["In our tests HSE06's electronic permittivity was 5% below the measured one in MnO, but 20 and 51% above it in two compounds of Eu.", "By symmetry, the optical modes are 3T1u, seen in infrared spectra alone; and T2u, seen in neither.", "Only a few kinds of bond are examined in naming a mode's motion, so it may also stretch others.", "The lines are at their harmonic, transverse frequencies. Stability away from Γ wasn't calculated. Intensities are areas, averaged over directions and for a mole of the formula as it's written. A relative one has the largest as 100, and is null where symmetry forbids the line. Only the main shares of the kinetic energy are given.", "The remaining notes are on the crystal's structure and ground state.", "A real form can lie above another if it is made at high pressure or temperature. DFT can also misrank two forms, as r²SCAN puts rutile above anatase, and hcp Co above bcc.", "r²SCAN can make the volume of a compound of divalent Eu 5% too small.", "r²SCAN puts europium's filled 4f states too high, so the real gap may be much wider than r²SCAN's.", "r²SCAN+rVV10 can choose the wrong magnetic order, or give one to a crystal that really has none."], "caution": "Some of these results are doubtful; see the notes after them.", "structure": {"cell": {"a": 5.58}, "sites": [["Cs", "1a", 0, 0, 0], ["Eu", "1b", 0.5, 0.5, 0.5], ["Cl", "3c", 0, 0.5, 0.5]], "relaxed_in": "r²SCAN+rVV10", "starting_structure": "a calculated one from the Materials Project"}, "values": {"infrared_active_lines": 3, "strongest_line_cm-1": 245, "its_intensity_km_per_mol": 395, "total_intensity_km_per_mol": 630, "highest_polar_longitudinal_frequency_cm-1": 276, "lines": [{"frequency_cm-1": 27, "symmetry": "T1u", "relative_intensity": 30, "raman_active": false, "kinetic_energy": "Cs 60%, Cl 32%"}, {"frequency_cm-1": 36, "symmetry": "T2u", "relative_intensity": null, "raman_active": false, "kinetic_energy": "Cl 100%"}, {"frequency_cm-1": 62, "symmetry": "T1u", "relative_intensity": 29, "raman_active": false, "kinetic_energy": "Cl 55%, Eu 40%"}, {"frequency_cm-1": 245, "symmetry": "T1u", "relative_intensity": 100, "raman_active": false, "kinetic_energy": "Cl 86%", "motion": "stretches Eu–Cl"}]}, "ground_state": {"method": "r²SCAN+rVV10", "program": "dft", "energy_above_hull_meV_per_atom": 17, "magnetic_order": "ferromagnetic"}, "notes_on_the_results": {"notes": ["The Born charges, as means over directions and each element's atoms, are 1.31 for Cs, 2.52 for Eu and −1.28 for Cl. A line's dipole needn't follow from the mean Born charges, since their principal values run from −2.01 to −0.91 for Cl. A flat surface's strongest phonon polariton, at which the permittivity is −1, lies at 267 cm⁻¹.", "The polar mode at 27 cm⁻¹ is so soft that a small error in the forces would move it far.", "The remaining notes are on the crystal's structure and ground state.", "Another structure of this formula, one from the Materials Project in space group Pnma, lies 13 meV per atom below the crystal."]}, "run_times": {"this_property": ["r²SCAN+rVV10 finite-difference Γ-point phonons with their ground state, 2 runs (5 atoms, spin-polarised): 31 s (128 k-points) and 58 s (500 k-points) on 16 vCPUs (AMD EPYC).", "r²SCAN+rVV10 single point with Berry-phase polarisation, 5 runs (5 atoms, 7×7×7 k-mesh, spin-polarised): 11 to 32 s each on 4 vCPUs (AMD EPYC), summing to 1.9 min.", "HSE06 single point (5 atoms, 54 k-points, spin-polarised): 14 s on 16 vCPUs (AMD EPYC).", "HSE06 DFPT permittivity and Born charges with their ground state (5 atoms, 54 k-points, further k-points of its own for the field's response, spin-polarised): 93 s on 32 vCPUs (AMD EPYC).", "Together these used 85 vCPU-minutes."]}}